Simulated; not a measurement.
{"formula": "Ta3Rh4Pd", "space_group": "Pmma", "property": "electric field gradients and quadrupole couplings", "method": {"name": "r²SCAN", "program": "our DFT code", "known_error": "In our tests on 74 crystals, 83 quadrupole couplings of various elements lay typically 10% from the measured ones, and within 25% four times in five, though small ones can be far off."}, "notes": ["The gradients are for atoms at rest. Vzz is the tensor's principal value of largest size. A coupling is the size of eQVzz/h, for the isotope's tabulated quadrupole moment Q (Stone, IAEA, INDC(NDS)-0833, 2021). A site's number counts its element's sites in the structure's order.", "Spin–orbit coupling is left out, which can move the gradients at and beside Ta. In our tests it moved some heavy elements' by next to nothing, and Bi's in Bi₂Se₃ by over half.", "The gradient at Pd is what is left of large parts that cancel. In our repeats of gradients over 0.3 × 10²¹ V/m² that passed our other checks, our DFT code's and VASP's sizes differed by over a quarter at 3 of 36 sites of Pd and 12 of 55 of Pt."], "caution": "Some of these results are doubtful; see the notes after them.", "structure": {"cell": {"a": 8.96, "b": 5.665, "c": 4.789}, "sites": [["Ta", "2a", 0, 0, 0], ["Ta", "2e", 0.25, 0, 0.3813], ["Ta", "2f", 0.25, 0.5, 0.3356], ["Rh", "4h", 0, 0.2503, 0.5], ["Rh", "4k", 0.25, 0.2557, 0.8534], ["Pd", "2b", 0, 0.5, 0]], "relaxed_in": "r²SCAN", "starting_structure": "a calculated one from the Alexandria database"}, "values": {"sites": {"Ta1": {"Vzz_1e21_V_per_m2": -8.03, "asymmetry": 0.54, "isotope": "181Ta", "quadrupole_coupling_size_MHz": 615, "highest_NQR_line_MHz": 128}, "Ta2": {"Vzz_1e21_V_per_m2": -3.25, "asymmetry": 0.99, "isotope": "181Ta", "quadrupole_coupling_size_MHz": 249, "highest_NQR_line_MHz": 47.7}, "Ta3": {"Vzz_1e21_V_per_m2": 2.95, "asymmetry": 0.08, "isotope": "181Ta", "quadrupole_coupling_size_MHz": 226, "highest_NQR_line_MHz": 48.4}, "Rh1": {"Vzz_1e21_V_per_m2": 6.46, "asymmetry": 0.23}, "Rh2": {"Vzz_1e21_V_per_m2": 4.73, "asymmetry": 0.04}, "Pd": {"Vzz_1e21_V_per_m2": -5.64, "asymmetry": 0.16, "Vzz_axis": "at 52° to its shortest bond (to Rh)", "isotope": "105Pd", "quadrupole_coupling_size_MHz": 90.0, "highest_NQR_line_MHz": 26.9}}}, "ground_state": {"method": "r²SCAN", "program": "our DFT code", "energy_above_hull_meV_per_atom": 77, "magnetic_order": "none"}, "notes_on_the_results": {"notes": ["By Löwdin's projections, Pd's d orbitals hold 9.18 electrons, and dxy + dx²−y² − (dxz + dyz)/2 − dz² is −0.06, with z along the axis of Vzz. These counts move charge from anions to cations, so they compare only between sites with like neighbours, and to about 0.03 electron. A positive imbalance makes Vzz more positive, but uneven p orbitals, which aren't counted, often outweigh it.", "At Ta1, Ta2, Ta3, Rh1 and Rh2, a coarser mesh of k-points may change the gradient by up to a quarter, or by 0.04 × 10²¹ V/m² where it is small.", "Where the asymmetry is near 1, Vzz's sign and axis say little."]}, "run_times": {"this_property": ["Our DFT code, r²SCAN single point with electric field gradients, 2 runs (16 atoms): 22 s (720 k-points) and 25 s (392 k-points) on 16 vCPUs (Intel Xeon).", "Our DFT code, r²SCAN single point (16 atoms, 392 k-points): 35 s on 16 vCPUs (Intel Xeon).", "Together these used 22 vCPU-minutes."]}}